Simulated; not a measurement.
{"material": "amorphous Nb₀.₇B₀.₃O₂.₂ on GaN", "family": "amorphous insulators on GaN and silicon carbide", "design": {"channel": "GaN", "host": "Nb", "guest": "B", "share": 0.3, "nitrogen": 0}, "what": "one periodic stack of amorphous Nb₀.₇B₀.₃O₂.₂ and GaN(0001), with two interfaces", "formula": "Ga120Nb24B10H18N120O84", "method": "Quenched from the melt with the learned potential PET-MAD, and partly relaxed in r²SCAN with the channel's inner planes held. The barriers use this stack's line-up, HSE06 edges for the channel, and dielectric-dependent PBE0 edges for the vibrating glass. The channel is two mirrored halves, whose backs are capped with hydrogen and face each other across a gap.", "check_against_measurements": {"summary": "Barriers for holes were compared with 18 photoemission values from three groups, mostly of simple oxides on GaN. A change of insulator within one group's values was 0.63 eV off, against 1.03 eV for predicting no change, but among the metal oxides alone it was hardly better than predicting no change. Barriers for electrons failed the same check (1.6 eV off, no better than no change), and oxynitrides, the interface's own dipole and the other properties are unchecked.", "properties": {"barrier for holes": {"bar": "missed, with an error in a change of 0.63 eV, where 0.5 was allowed and predicting no change gives 1.03", "least_change_taken_as_resolved": "0.65 eV"}}, "failed": {"barrier for electrons": "an error in a change of 1.63 eV, against a bar of 0.50 and 1.60 for predicting no change"}}, "known_limit": "Against 12 measured cases on GaN and SiC, ten of this method's conduction edges were within about 0.8 eV, as often high as low. MgO's was about 3 eV too low, and that of an oxide of Al and Ti 1.5 eV too high. So a change in the barrier for electrons between insulators was no better than predicting none.", "caveats": ["By our own rule, a cell is partly crystallised if its cations' strongest Bragg peak is over half a perfect crystal's. Glassy ones have 0.15 to 0.4 of it, and some lie between.", "The hybrid's gaps of these glasses can miss those of real films by about 2 eV either way. Silica's is 9.9 eV against a measured 8.9 (Afanas'ev and Stesmans, 2000), and MgO's barriers on GaN are 2.3 eV for holes and 0.1 for electrons, against a measured 1.2 and 2.8 (Supardan and colleagues, 2019)."], "quench_ps": 14.1, "partly_crystallised": false, "strongest_bragg_peak_of_the_cations": 0.236, "barriers_ev": {"electrons": 0.384, "holes": 1.914}, "r2scan_gap_at_one_k_point_ev": 2.264, "largest_force_left_ev_angstrom": 0.24, "structure_from_learned_potential": {"lattice_angstrom": [[9.567, 5.524, 0.0], [-9.567, 5.524, 0.0], [0.0, 0.0, 49.857]], "sites_fractional": [["Ga", 0.998, 0.5016, 0.5613], ["Ga", 0.1617, 0.8332, 0.5626], ["Ga", 0.9971, 0.0004, 0.5623], ["Ga", 0.1657, 0.3352, 0.5635], ["Ga", 0.3335, 0.6669, 0.5628], ["Ga", 0.3292, 0.1673, 0.5612], ["Ga", 0.4988, 0.5009, 0.5628], ["Ga", 0.6655, 0.8344, 0.5617], ["Ga", 0.4912, 0.9976, 0.5634], ["Ga", 0.6671, 0.3293, 0.5629], ["Ga", 0.8296, 0.6667, 0.5605], ["Ga", 0.8254, 0.1636, 0.5617], ["N", 0.1676, 0.669, 0.5501], ["N", 0.3268, 0.9989, 0.5491], ["N", 0.1623, 0.1685, 0.55], ["N", 0.3313, 0.4994, 0.5494], ["N", 0.4982, 0.8345, 0.5504], ["N", 0.5005, 0.3336, 0.5509], ["N", 0.663, 0.6664, 0.5493], ["N", 0.8319, 0.0012, 0.5492], ["N", 0.6574, 0.1603, 0.549], ["N", 0.8299, 0.4987, 0.5491], ["N", 0.9978, 0.835, 0.5492], ["N", 0.9975, 0.3332, 0.5507], ["Ga", 0.1674, 0.6675, 0.5108], ["Ga", 0.3327, 0.9995, 0.5105], ["Ga", 0.1658, 0.1671, 0.5107], ["Ga", 0.333, 0.4998, 0.5107], ["Ga", 0.4997, 0.8339, 0.511], ["Ga", 0.5007, 0.3337, 0.5111], ["Ga", 0.6658, 0.6665, 0.5104], ["Ga", 0.8333, 0.0002, 0.5104], ["Ga", 0.6649, 0.1654, 0.5105], ["Ga", 0.8326, 0.4994, 0.5103], ["Ga", 0.0004, 0.834, 0.5104], ["Ga", 0.0001, 0.3332, 0.511], ["N", 0.0, 0.5, 0.4978], ["N", 0.1667, 0.8333, 0.4978], ["N", 0.0, 0.0, 0.4978], ["N", 0.1667, 0.3333, 0.4978], ["N", 0.3333, 0.6667, 0.4978], ["N", 0.3333, 0.1667, 0.4978], ["N", 0.5, 0.5, 0.4978], ["N", 0.6667, 0.8333, 0.4978], ["N", 0.5, 0.0, 0.4978], ["N", 0.6667, 0.3333, 0.4978], ["N", 0.8333, 0.6667, 0.4978], ["N", 0.8333, 0.1667, 0.4978], ["Ga", 0.0, 0.5, 0.4586], ["Ga", 0.1667, 0.8333, 0.4586], ["Ga", 0.0, 0.0, 0.4586], ["Ga", 0.1667, 0.3333, 0.4586], ["Ga", 0.3333, 0.6667, 0.4586], ["Ga", 0.3333, 0.1667, 0.4586], ["Ga", 0.5, 0.5, 0.4586], ["Ga", 0.6667, 0.8333, 0.4586], ["Ga", 0.5, 0.0, 0.4586], ["Ga", 0.6667, 0.3333, 0.4586], ["Ga", 0.8333, 0.6667, 0.4586], ["Ga", 0.8333, 0.1667, 0.4586], ["N", 0.1667, 0.6667, 0.4457], ["N", 0.3333, 1.0, 0.4457], ["N", 0.1667, 0.1667, 0.4457], ["N", 0.3333, 0.5, 0.4457], ["N", 0.5, 0.8333, 0.4457], ["N", 0.5, 0.3333, 0.4457], ["N", 0.6667, 0.6667, 0.4457], ["N", 0.8333, 1.0, 0.4457], ["N", 0.6667, 0.1667, 0.4457], ["N", 0.8333, 0.5, 0.4457], ["N", 0.0, 0.8333, 0.4457], ["N", 1.0, 0.3333, 0.4457], ["Ga", 0.1667, 0.6667, 0.4065], ["Ga", 0.3333, 1.0, 0.4065], ["Ga", 0.1667, 0.1667, 0.4065], ["Ga", 0.3333, 0.5, 0.4065], ["Ga", 0.5, 0.8333, 0.4065], ["Ga", 0.5, 0.3333, 0.4065], ["Ga", 0.6667, 0.6667, 0.4065], ["Ga", 0.8333, 1.0, 0.4065], ["Ga", 0.6667, 0.1667, 0.4065], ["Ga", 0.8333, 0.5, 0.4065], ["Ga", 0.0, 0.8333, 0.4065], ["Ga", 1.0, 0.3333, 0.4065], ["N", 0.0, 0.5, 0.3936], ["N", 0.1667, 0.8333, 0.3936], ["N", 0.0, 0.0, 0.3936], ["N", 0.1667, 0.3333, 0.3936], ["N", 0.3333, 0.6667, 0.3936], ["N", 0.3333, 0.1667, 0.3936], ["N", 0.5, 0.5, 0.3936], ["N", 0.6667, 0.8333, 0.3936], ["N", 0.5, 0.0, 0.3936], ["N", 0.6667, 0.3333, 0.3936], ["N", 0.8333, 0.6667, 0.3936], ["N", 0.8333, 0.1667, 0.3936], ["Ga", 0.0, 0.5, 0.3544], ["Ga", 0.1667, 0.8333, 0.3544], ["Ga", 0.0, 0.0, 0.3544], ["Ga", 0.1667, 0.3333, 0.3544], ["Ga", 0.3333, 0.6667, 0.3544], ["Ga", 0.3333, 0.1667, 0.3544], ["Ga", 0.5, 0.5, 0.3544], ["Ga", 0.6667, 0.8333, 0.3544], ["Ga", 0.5, 0.0, 0.3544], ["Ga", 0.6667, 0.3333, 0.3544], ["Ga", 0.8333, 0.6667, 0.3544], ["Ga", 0.8333, 0.1667, 0.3544], ["N", 0.1667, 0.6667, 0.3415], ["N", 0.3333, 1.0, 0.3415], ["N", 0.1667, 0.1667, 0.3415], ["N", 0.3333, 0.5, 0.3415], ["N", 0.5, 0.8333, 0.3415], ["N", 0.5, 0.3333, 0.3415], ["N", 0.6667, 0.6667, 0.3415], ["N", 0.8333, 1.0, 0.3415], ["N", 0.6667, 0.1667, 0.3415], ["N", 0.8333, 0.5, 0.3415], ["N", 0.0, 0.8333, 0.3415], ["N", 1.0, 0.3333, 0.3415], ["H", 0.3333, 1.0, 0.3211], ["H", 0.1667, 0.1667, 0.3211], ["H", 0.3333, 0.5, 0.3211], ["H", 0.5, 0.8333, 0.3211], ["H", 0.6667, 0.6667, 0.3211], ["H", 0.6667, 0.1667, 0.3211], ["H", 0.8333, 0.5, 0.3211], ["H", 0.0, 0.8333, 0.3211], ["H", 1.0, 0.3333, 0.3211], ["Ga", 0.9978, 0.5018, 0.9998], ["Ga", 0.1646, 0.8361, 0.0008], ["Ga", 0.0045, 0.0066, 0.9997], ["Ga", 0.1678, 0.3374, 0.0007], ["Ga", 0.3334, 0.6698, 0.9994], ["Ga", 0.3324, 0.1704, 0.001], ["Ga", 0.5031, 0.5043, 0.9975], ["Ga", 0.6623, 0.8346, 0.0028], ["Ga", 0.5, 0.0042, 0.0013], ["Ga", 0.6658, 0.3361, 0.9998], ["Ga", 0.8332, 0.6717, 0.0006], ["Ga", 0.8307, 0.165, 0.0], ["N", 0.1643, 0.6669, 0.0128], ["N", 0.3318, 0.0034, 0.0135], ["N", 0.1677, 0.1717, 0.0142], ["N", 0.3374, 0.5055, 0.0118], ["N", 0.4964, 0.8364, 0.0141], ["N", 0.5009, 0.3385, 0.0126], ["N", 0.6657, 0.6674, 0.0136], ["N", 0.8343, 0.0003, 0.0129], ["N", 0.6671, 0.1703, 0.0129], ["N", 0.8319, 0.5039, 0.0128], ["N", 0.9997, 0.8376, 0.0127], ["N", 0.9974, 0.334, 0.0123], ["Ga", 0.1665, 0.6665, 0.0518], ["Ga", 0.3331, 0.0006, 0.0522], ["Ga", 0.167, 0.1672, 0.0524], ["Ga", 0.335, 0.5012, 0.0514], ["Ga", 0.4989, 0.8333, 0.0526], ["Ga", 0.5004, 0.3347, 0.0516], ["Ga", 0.666, 0.6656, 0.0522], ["Ga", 0.8341, 0.0002, 0.0521], ["Ga", 0.6668, 0.1673, 0.052], ["Ga", 0.8331, 0.5005, 0.0519], ["Ga", 0.0, 0.8341, 0.052], ["Ga", 0.9997, 0.3334, 0.0517], ["N", 0.0, 0.5, 0.0649], ["N", 0.1667, 0.8333, 0.0649], ["N", 0.0, 0.0, 0.0649], ["N", 0.1667, 0.3333, 0.0649], ["N", 0.3333, 0.6667, 0.0649], ["N", 0.3333, 0.1667, 0.0649], ["N", 0.5, 0.5, 0.0649], ["N", 0.6667, 0.8333, 0.0649], ["N", 0.5, 0.0, 0.0649], ["N", 0.6667, 0.3333, 0.0649], ["N", 0.8333, 0.6667, 0.0649], ["N", 0.8333, 0.1667, 0.0649], ["Ga", 0.0, 0.5, 0.1042], ["Ga", 0.1667, 0.8333, 0.1042], ["Ga", 0.0, 0.0, 0.1042], ["Ga", 0.1667, 0.3333, 0.1042], ["Ga", 0.3333, 0.6667, 0.1042], ["Ga", 0.3333, 0.1667, 0.1042], ["Ga", 0.5, 0.5, 0.1042], ["Ga", 0.6667, 0.8333, 0.1042], ["Ga", 0.5, 0.0, 0.1042], ["Ga", 0.6667, 0.3333, 0.1042], ["Ga", 0.8333, 0.6667, 0.1042], ["Ga", 0.8333, 0.1667, 0.1042], ["N", 0.1667, 0.6667, 0.117], ["N", 0.3333, 1.0, 0.117], ["N", 0.1667, 0.1667, 0.117], ["N", 0.3333, 0.5, 0.117], ["N", 0.5, 0.8333, 0.117], ["N", 0.5, 0.3333, 0.117], ["N", 0.6667, 0.6667, 0.117], ["N", 0.8333, 1.0, 0.117], ["N", 0.6667, 0.1667, 0.117], ["N", 0.8333, 0.5, 0.117], ["N", 0.0, 0.8333, 0.117], ["N", 1.0, 0.3333, 0.117], ["Ga", 0.1667, 0.6667, 0.1563], ["Ga", 0.3333, 1.0, 0.1563], ["Ga", 0.1667, 0.1667, 0.1563], ["Ga", 0.3333, 0.5, 0.1563], ["Ga", 0.5, 0.8333, 0.1563], ["Ga", 0.5, 0.3333, 0.1563], ["Ga", 0.6667, 0.6667, 0.1563], ["Ga", 0.8333, 1.0, 0.1563], ["Ga", 0.6667, 0.1667, 0.1563], ["Ga", 0.8333, 0.5, 0.1563], ["Ga", 0.0, 0.8333, 0.1563], ["Ga", 1.0, 0.3333, 0.1563], ["N", 0.0, 0.5, 0.1691], ["N", 0.1667, 0.8333, 0.1691], ["N", 0.0, 0.0, 0.1691], ["N", 0.1667, 0.3333, 0.1691], ["N", 0.3333, 0.6667, 0.1691], ["N", 0.3333, 0.1667, 0.1691], ["N", 0.5, 0.5, 0.1691], ["N", 0.6667, 0.8333, 0.1691], ["N", 0.5, 0.0, 0.1691], ["N", 0.6667, 0.3333, 0.1691], ["N", 0.8333, 0.6667, 0.1691], ["N", 0.8333, 0.1667, 0.1691], ["Ga", 0.0, 0.5, 0.2084], ["Ga", 0.1667, 0.8333, 0.2084], ["Ga", 0.0, 0.0, 0.2084], ["Ga", 0.1667, 0.3333, 0.2084], ["Ga", 0.3333, 0.6667, 0.2084], ["Ga", 0.3333, 0.1667, 0.2084], ["Ga", 0.5, 0.5, 0.2084], ["Ga", 0.6667, 0.8333, 0.2084], ["Ga", 0.5, 0.0, 0.2084], ["Ga", 0.6667, 0.3333, 0.2084], ["Ga", 0.8333, 0.6667, 0.2084], ["Ga", 0.8333, 0.1667, 0.2084], ["N", 0.1667, 0.6667, 0.2212], ["N", 0.3333, 1.0, 0.2212], ["N", 0.1667, 0.1667, 0.2212], ["N", 0.3333, 0.5, 0.2212], ["N", 0.5, 0.8333, 0.2212], ["N", 0.5, 0.3333, 0.2212], ["N", 0.6667, 0.6667, 0.2212], ["N", 0.8333, 1.0, 0.2212], ["N", 0.6667, 0.1667, 0.2212], ["N", 0.8333, 0.5, 0.2212], ["N", 0.0, 0.8333, 0.2212], ["N", 1.0, 0.3333, 0.2212], ["H", 0.3333, 1.0, 0.2417], ["H", 0.1667, 0.1667, 0.2417], ["H", 0.3333, 0.5, 0.2417], ["H", 0.5, 0.8333, 0.2417], ["H", 0.6667, 0.6667, 0.2417], ["H", 0.6667, 0.1667, 0.2417], ["H", 0.8333, 0.5, 0.2417], ["H", 0.0, 0.8333, 0.2417], ["H", 1.0, 0.3333, 0.2417], ["B", 0.8396, 0.3909, 0.6521], ["O", 0.8684, 0.5137, 0.7769], ["O", 0.1381, 0.1562, 0.8535], ["O", 0.4031, 0.826, 0.6729], ["O", 0.0594, 0.5659, 0.8195], ["O", 0.2601, 0.5547, 0.6506], ["Nb", 0.9693, 0.6539, 0.6183], ["B", 0.8564, 0.7641, 0.6717], ["Nb", 0.22, 0.6693, 0.671], ["O", 0.9831, 0.2321, 0.696], ["O", 0.6246, 0.4383, 0.8665], ["O", 0.3968, 0.21, 0.7673], ["O", 0.9742, 0.9921, 0.5995], ["O", 0.6167, 0.3727, 0.6751], ["O", 0.2963, 0.1407, 0.598], ["O", 0.0028, 0.1855, 0.9196], ["Nb", 0.1573, 0.0268, 0.8778], ["O", 0.6601, 0.438, 0.9188], ["O", 0.8448, 0.6795, 0.5972], ["O", 0.3399, 0.1963, 0.9645], ["O", 0.0028, 0.5382, 0.5979], ["O", 0.4884, 0.5057, 0.5995], ["O", 0.1933, 0.3588, 0.6009], ["O", 0.4784, 0.9911, 0.9646], ["O", 0.9562, 0.8598, 0.6885], ["O", 0.059, 0.3597, 0.7451], ["O", 0.1652, 0.0676, 0.9124], ["O", 0.6759, 0.5018, 0.8142], ["Nb", 0.4765, 0.2955, 0.9362], ["O", 0.5146, 0.6629, 0.6971], ["O", 0.8256, 0.2861, 0.9206], ["Nb", 0.6227, 0.3113, 0.8402], ["O", 0.1019, 0.255, 0.7816], ["O", 0.3378, 0.1429, 0.6895], ["O", 0.2243, 0.2837, 0.7409], ["Nb", 0.7598, 0.5734, 0.8904], ["Nb", 0.3264, 0.8457, 0.9479], ["O", 0.8496, 0.5097, 0.6431], ["Nb", 0.1552, 0.9491, 0.6893], ["O", 0.3221, 0.2661, 0.8081], ["Nb", 0.8063, 0.0824, 0.9286], ["O", 0.0599, 0.8819, 0.8403], ["O", 0.7938, 0.91, 0.9302], ["B", 0.7607, 0.2472, 0.6094], ["O", 0.9617, 0.49, 0.9636], ["B", 0.412, 0.2308, 0.7941], ["O", 0.6208, 0.0846, 0.6743], ["O", 0.8782, 0.7868, 0.6441], ["O", 0.469, 0.1584, 0.9168], ["B", 0.6617, 0.2414, 0.7301], ["O", 0.8264, 0.6999, 0.9633], ["O", 0.5944, 0.1724, 0.8628], ["B", 0.009, 0.8871, 0.8147], ["B", 0.8197, 0.447, 0.7533], ["B", 0.1288, 0.2976, 0.7556], ["O", 0.908, 0.5714, 0.9086], ["Nb", 0.3418, 0.21, 0.7307], ["O", 0.699, 0.3143, 0.5985], ["Nb", 0.6854, 0.7087, 0.9455], ["O", 0.3373, 0.8613, 0.9109], ["O", 0.8764, 0.6485, 0.8533], ["O", 0.8798, 0.3688, 0.6767], ["O", 0.3459, 0.6511, 0.5996], ["O", 0.1404, 0.8338, 0.6008], ["B", 0.9756, 0.7811, 0.859], ["Nb", 0.8284, 0.9093, 0.6231], ["Nb", 0.4831, 0.9981, 0.8859], ["O", 0.6603, 0.337, 0.9626], ["O", 0.1742, 0.3408, 0.9642], ["Nb", 0.8574, 0.5664, 0.8118], ["O", 0.9061, 0.4959, 0.7316], ["O", 0.3396, 0.3267, 0.9218], ["O", 0.5271, 0.1776, 0.7202], ["O", 0.4679, 0.8805, 0.8621], ["O", 0.0372, 0.0166, 0.8064], ["Nb", 0.5767, 0.8338, 0.6802], ["O", 0.9945, 0.8328, 0.884], ["O", 0.5032, 0.2161, 0.8096], ["O", 0.1738, 0.8431, 0.9637], ["O", 0.5416, 0.5243, 0.9601], ["O", 0.691, 0.3307, 0.7517], ["O", 0.6883, 0.8447, 0.5984], ["O", 0.321, 0.6894, 0.9628], ["O", 0.8699, 0.0653, 0.6466], ["O", 0.6167, 0.7948, 0.9671], ["O", 0.7977, 0.1246, 0.9641], ["Nb", 0.8233, 0.1475, 0.6749], ["O", 0.1864, 0.9713, 0.6515], ["Nb", 0.1534, 0.2006, 0.941], ["O", 0.1354, 0.5437, 0.7002], ["O", 0.7927, 0.2686, 0.6374], ["Nb", 0.3413, 0.5048, 0.6183], ["O", 0.1032, 0.366, 0.8288], ["O", 0.4407, 0.4711, 0.6531], ["O", 0.6434, 0.025, 0.9069], ["O", 0.0469, 0.0521, 0.9642], ["O", 0.6377, 0.8088, 0.6489], ["B", 0.0796, 0.4661, 0.8241], ["Nb", 0.3037, 0.0091, 0.6183], ["O", 0.4308, 0.9761, 0.5991], ["Nb", 0.5458, 0.5097, 0.683], ["O", 0.8009, 0.162, 0.5979], ["Nb", 0.8259, 0.4271, 0.9371], ["O", 0.1142, 0.7005, 0.6472], ["O", 0.1896, 0.8127, 0.6967], ["O", 0.741, 0.6523, 0.6817], ["O", 0.4555, 0.3924, 0.7125], ["O", 0.4524, 0.1346, 0.6424], ["O", 0.1855, 0.0339, 0.7266], ["O", 0.8063, 0.3825, 0.8312], ["O", 0.7677, 0.2286, 0.7189], ["Nb", 0.9766, 0.3887, 0.7147], ["O", 0.9343, 0.7659, 0.802], ["Nb", 0.5201, 0.1836, 0.6768], ["Nb", 0.14, 0.2095, 0.8165], ["O", 0.7463, 0.9739, 0.6953], ["O", 0.6897, 0.6768, 0.9055], ["O", 0.3168, 0.0294, 0.8709]]}, "structure_after_r2scan": {"lattice_angstrom": [[9.567, 5.524, 0.0], [-9.567, 5.524, 0.0], [0.0, 0.0, 49.857]], "sites_fractional": [["Ga", 0.0018, 0.5007, 0.5607], ["Ga", 0.1647, 0.8346, 0.5603], ["Ga", 0.999, 0.0008, 0.5626], ["Ga", 0.1682, 0.3342, 0.5636], ["Ga", 0.3357, 0.6659, 0.5623], ["Ga", 0.3323, 0.1646, 0.5628], ["Ga", 0.501, 0.4999, 0.5628], ["Ga", 0.6687, 0.8346, 0.5627], ["Ga", 0.4931, 0.9946, 0.5629], ["Ga", 0.6699, 0.3287, 0.5631], ["Ga", 0.8338, 0.6639, 0.5621], ["Ga", 0.828, 0.1637, 0.5628], ["N", 0.1702, 0.6689, 0.5493], ["N", 0.3309, 0.9999, 0.5486], ["N", 0.1666, 0.1674, 0.5506], ["N", 0.3334, 0.4981, 0.5492], ["N", 0.5016, 0.8326, 0.5501], ["N", 0.5022, 0.3318, 0.5513], ["N", 0.6681, 0.6666, 0.5504], ["N", 0.8339, 0.0016, 0.5496], ["N", 0.6603, 0.1591, 0.5494], ["N", 0.8334, 0.4977, 0.5491], ["N", 0.9965, 0.834, 0.5492], ["N", 0.9997, 0.3315, 0.5506], ["Ga", 0.1678, 0.6672, 0.5103], ["Ga", 0.3337, 0.0005, 0.5102], ["Ga", 0.1667, 0.167, 0.5111], ["Ga", 0.3331, 0.4996, 0.5106], ["Ga", 0.5004, 0.8337, 0.5109], ["Ga", 0.5005, 0.3331, 0.5113], ["Ga", 0.6668, 0.6668, 0.5109], ["Ga", 0.8334, 0.0004, 0.5107], ["Ga", 0.6655, 0.1654, 0.5107], ["Ga", 0.8329, 0.4996, 0.5104], ["Ga", 0.9991, 0.8337, 0.5103], ["Ga", 0.0002, 0.3325, 0.511], ["N", 0.0, 0.5, 0.4978], ["N", 0.1667, 0.8333, 0.4978], ["N", 0.0, 0.0, 0.4978], ["N", 0.1667, 0.3333, 0.4978], ["N", 0.3333, 0.6667, 0.4978], ["N", 0.3333, 0.1667, 0.4978], ["N", 0.5, 0.5, 0.4978], ["N", 0.6667, 0.8333, 0.4978], ["N", 0.5, 0.0, 0.4978], ["N", 0.6667, 0.3333, 0.4978], ["N", 0.8333, 0.6667, 0.4978], ["N", 0.8333, 0.1667, 0.4978], ["Ga", 0.0, 0.5, 0.4586], ["Ga", 0.1667, 0.8333, 0.4586], ["Ga", 0.0, 0.0, 0.4586], ["Ga", 0.1667, 0.3333, 0.4586], ["Ga", 0.3333, 0.6667, 0.4586], ["Ga", 0.3333, 0.1667, 0.4586], ["Ga", 0.5, 0.5, 0.4586], ["Ga", 0.6667, 0.8333, 0.4586], ["Ga", 0.5, 0.0, 0.4586], ["Ga", 0.6667, 0.3333, 0.4586], ["Ga", 0.8333, 0.6667, 0.4586], ["Ga", 0.8333, 0.1667, 0.4586], ["N", 0.1667, 0.6667, 0.4457], ["N", 0.3333, 1.0, 0.4457], ["N", 0.1667, 0.1667, 0.4457], ["N", 0.3333, 0.5, 0.4457], ["N", 0.5, 0.8333, 0.4457], ["N", 0.5, 0.3333, 0.4457], ["N", 0.6667, 0.6667, 0.4457], ["N", 0.8333, 1.0, 0.4457], ["N", 0.6667, 0.1667, 0.4457], ["N", 0.8333, 0.5, 0.4457], ["N", 0.0, 0.8333, 0.4457], ["N", 1.0, 0.3333, 0.4457], ["Ga", 0.1667, 0.6667, 0.4065], ["Ga", 0.3333, 1.0, 0.4065], ["Ga", 0.1667, 0.1667, 0.4065], ["Ga", 0.3333, 0.5, 0.4065], ["Ga", 0.5, 0.8333, 0.4065], ["Ga", 0.5, 0.3333, 0.4065], ["Ga", 0.6667, 0.6667, 0.4065], ["Ga", 0.8333, 1.0, 0.4065], ["Ga", 0.6667, 0.1667, 0.4065], ["Ga", 0.8333, 0.5, 0.4065], ["Ga", 0.0, 0.8333, 0.4065], ["Ga", 1.0, 0.3333, 0.4065], ["N", 0.0, 0.5, 0.3936], ["N", 0.1667, 0.8333, 0.3936], ["N", 0.0, 0.0, 0.3936], ["N", 0.1667, 0.3333, 0.3936], ["N", 0.3333, 0.6667, 0.3936], ["N", 0.3333, 0.1667, 0.3936], ["N", 0.5, 0.5, 0.3936], ["N", 0.6667, 0.8333, 0.3936], ["N", 0.5, 0.0, 0.3936], ["N", 0.6667, 0.3333, 0.3936], ["N", 0.8333, 0.6667, 0.3936], ["N", 0.8333, 0.1667, 0.3936], ["Ga", 0.0, 0.5, 0.3544], ["Ga", 0.1667, 0.8333, 0.3544], ["Ga", 0.0, 0.0, 0.3544], ["Ga", 0.1667, 0.3333, 0.3544], ["Ga", 0.3333, 0.6667, 0.3544], ["Ga", 0.3333, 0.1667, 0.3544], ["Ga", 0.5, 0.5, 0.3544], ["Ga", 0.6667, 0.8333, 0.3544], ["Ga", 0.5, 0.0, 0.3544], ["Ga", 0.6667, 0.3333, 0.3544], ["Ga", 0.8333, 0.6667, 0.3544], ["Ga", 0.8333, 0.1667, 0.3544], ["N", 0.1667, 0.6667, 0.3415], ["N", 0.3333, 1.0, 0.3415], ["N", 0.1667, 0.1667, 0.3415], ["N", 0.3333, 0.5, 0.3415], ["N", 0.5, 0.8333, 0.3415], ["N", 0.5, 0.3333, 0.3415], ["N", 0.6667, 0.6667, 0.3415], ["N", 0.8333, 1.0, 0.3415], ["N", 0.6667, 0.1667, 0.3415], ["N", 0.8333, 0.5, 0.3415], ["N", 0.0, 0.8333, 0.3415], ["N", 1.0, 0.3333, 0.3415], ["H", 0.3333, 1.0, 0.3211], ["H", 0.1667, 0.1667, 0.3211], ["H", 0.3333, 0.5, 0.3211], ["H", 0.5, 0.8333, 0.3211], ["H", 0.6667, 0.6667, 0.3211], ["H", 0.6667, 0.1667, 0.3211], ["H", 0.8333, 0.5, 0.3211], ["H", 0.0, 0.8333, 0.3211], ["H", 1.0, 0.3333, 0.3211], ["Ga", 0.9984, 0.5, 0.9999], ["Ga", 0.1662, 0.8342, 0.0003], ["Ga", 0.0054, 0.0047, 0.9997], ["Ga", 0.1687, 0.3354, 0.0004], ["Ga", 0.3341, 0.6676, 0.0001], ["Ga", 0.3327, 0.1675, 0.0015], ["Ga", 0.5042, 0.5021, 0.9975], ["Ga", 0.6631, 0.8322, 0.0026], ["Ga", 0.5006, 0.0014, 0.0014], ["Ga", 0.6666, 0.334, 0.9999], ["Ga", 0.834, 0.6699, 0.0005], ["Ga", 0.8314, 0.1621, 0.9999], ["N", 0.1648, 0.6653, 0.0128], ["N", 0.3327, 0.0009, 0.0135], ["N", 0.1684, 0.1701, 0.0141], ["N", 0.3381, 0.5027, 0.0119], ["N", 0.4978, 0.8342, 0.0142], ["N", 0.5017, 0.3363, 0.0126], ["N", 0.6667, 0.6654, 0.0136], ["N", 0.8351, 0.998, 0.0129], ["N", 0.6682, 0.1684, 0.0128], ["N", 0.8324, 0.5019, 0.0127], ["N", 0.0012, 0.8357, 0.0125], ["N", 0.9984, 0.3321, 0.0121], ["Ga", 0.1664, 0.6665, 0.0518], ["Ga", 0.3331, 0.0001, 0.0523], ["Ga", 0.1668, 0.1671, 0.0524], ["Ga", 0.3349, 0.5006, 0.0514], ["Ga", 0.4992, 0.8333, 0.0526], ["Ga", 0.5005, 0.3346, 0.0517], ["Ga", 0.6662, 0.6655, 0.0522], ["Ga", 0.8342, 0.9999, 0.0521], ["Ga", 0.667, 0.1671, 0.052], ["Ga", 0.8331, 0.5003, 0.0519], ["Ga", 0.0002, 0.8339, 0.0518], ["Ga", 0.9998, 0.3331, 0.0516], ["N", 0.0, 0.5, 0.0649], ["N", 0.1667, 0.8333, 0.0649], ["N", 0.0, 0.0, 0.0649], ["N", 0.1667, 0.3333, 0.0649], ["N", 0.3333, 0.6667, 0.0649], ["N", 0.3333, 0.1667, 0.0649], ["N", 0.5, 0.5, 0.0649], ["N", 0.6667, 0.8333, 0.0649], ["N", 0.5, 0.0, 0.0649], ["N", 0.6667, 0.3333, 0.0649], ["N", 0.8333, 0.6667, 0.0649], ["N", 0.8333, 0.1667, 0.0649], ["Ga", 0.0, 0.5, 0.1042], ["Ga", 0.1667, 0.8333, 0.1042], ["Ga", 0.0, 0.0, 0.1042], ["Ga", 0.1667, 0.3333, 0.1042], ["Ga", 0.3333, 0.6667, 0.1042], ["Ga", 0.3333, 0.1667, 0.1042], ["Ga", 0.5, 0.5, 0.1042], ["Ga", 0.6667, 0.8333, 0.1042], ["Ga", 0.5, 0.0, 0.1042], ["Ga", 0.6667, 0.3333, 0.1042], ["Ga", 0.8333, 0.6667, 0.1042], ["Ga", 0.8333, 0.1667, 0.1042], ["N", 0.1667, 0.6667, 0.117], ["N", 0.3333, 1.0, 0.117], ["N", 0.1667, 0.1667, 0.117], ["N", 0.3333, 0.5, 0.117], ["N", 0.5, 0.8333, 0.117], ["N", 0.5, 0.3333, 0.117], ["N", 0.6667, 0.6667, 0.117], ["N", 0.8333, 1.0, 0.117], ["N", 0.6667, 0.1667, 0.117], ["N", 0.8333, 0.5, 0.117], ["N", 0.0, 0.8333, 0.117], ["N", 1.0, 0.3333, 0.117], ["Ga", 0.1667, 0.6667, 0.1563], ["Ga", 0.3333, 1.0, 0.1563], ["Ga", 0.1667, 0.1667, 0.1563], ["Ga", 0.3333, 0.5, 0.1563], ["Ga", 0.5, 0.8333, 0.1563], ["Ga", 0.5, 0.3333, 0.1563], ["Ga", 0.6667, 0.6667, 0.1563], ["Ga", 0.8333, 1.0, 0.1563], ["Ga", 0.6667, 0.1667, 0.1563], ["Ga", 0.8333, 0.5, 0.1563], ["Ga", 0.0, 0.8333, 0.1563], ["Ga", 1.0, 0.3333, 0.1563], ["N", 0.0, 0.5, 0.1691], ["N", 0.1667, 0.8333, 0.1691], ["N", 0.0, 0.0, 0.1691], ["N", 0.1667, 0.3333, 0.1691], ["N", 0.3333, 0.6667, 0.1691], ["N", 0.3333, 0.1667, 0.1691], ["N", 0.5, 0.5, 0.1691], ["N", 0.6667, 0.8333, 0.1691], ["N", 0.5, 0.0, 0.1691], ["N", 0.6667, 0.3333, 0.1691], ["N", 0.8333, 0.6667, 0.1691], ["N", 0.8333, 0.1667, 0.1691], ["Ga", 0.0, 0.5, 0.2084], ["Ga", 0.1667, 0.8333, 0.2084], ["Ga", 0.0, 0.0, 0.2084], ["Ga", 0.1667, 0.3333, 0.2084], ["Ga", 0.3333, 0.6667, 0.2084], ["Ga", 0.3333, 0.1667, 0.2084], ["Ga", 0.5, 0.5, 0.2084], ["Ga", 0.6667, 0.8333, 0.2084], ["Ga", 0.5, 0.0, 0.2084], ["Ga", 0.6667, 0.3333, 0.2084], ["Ga", 0.8333, 0.6667, 0.2084], ["Ga", 0.8333, 0.1667, 0.2084], ["N", 0.1667, 0.6667, 0.2212], ["N", 0.3333, 1.0, 0.2212], ["N", 0.1667, 0.1667, 0.2212], ["N", 0.3333, 0.5, 0.2212], ["N", 0.5, 0.8333, 0.2212], ["N", 0.5, 0.3333, 0.2212], ["N", 0.6667, 0.6667, 0.2212], ["N", 0.8333, 1.0, 0.2212], ["N", 0.6667, 0.1667, 0.2212], ["N", 0.8333, 0.5, 0.2212], ["N", 0.0, 0.8333, 0.2212], ["N", 1.0, 0.3333, 0.2212], ["H", 0.3333, 1.0, 0.2417], ["H", 0.1667, 0.1667, 0.2417], ["H", 0.3333, 0.5, 0.2417], ["H", 0.5, 0.8333, 0.2417], ["H", 0.6667, 0.6667, 0.2417], ["H", 0.6667, 0.1667, 0.2417], ["H", 0.8333, 0.5, 0.2417], ["H", 0.0, 0.8333, 0.2417], ["H", 1.0, 0.3333, 0.2417], ["B", 0.8972, 0.3996, 0.6548], ["O", 0.9061, 0.4853, 0.78], ["O", 0.1575, 0.1411, 0.8516], ["O", 0.4051, 0.8177, 0.6816], ["O", 0.0815, 0.5483, 0.8239], ["O", 0.2754, 0.569, 0.6497], ["Nb", 0.0096, 0.6582, 0.6173], ["B", 0.8563, 0.7684, 0.6685], ["Nb", 0.2294, 0.6822, 0.6692], ["O", 0.0121, 0.2225, 0.7038], ["O", 0.6212, 0.4283, 0.8639], ["O", 0.4122, 0.1786, 0.7652], ["O", 0.9786, 0.0058, 0.5997], ["O", 0.625, 0.3593, 0.671], ["O", 0.3099, 0.1276, 0.5994], ["O", 0.0068, 0.1764, 0.9192], ["Nb", 0.1604, 0.01, 0.8781], ["O", 0.6548, 0.4154, 0.9169], ["O", 0.8635, 0.6512, 0.5985], ["O", 0.3393, 0.1846, 0.9648], ["O", 0.0312, 0.5343, 0.5976], ["O", 0.4932, 0.5058, 0.5994], ["O", 0.1975, 0.3568, 0.6008], ["O", 0.4827, 0.9835, 0.9647], ["O", 0.9482, 0.8641, 0.6864], ["O", 0.1082, 0.3816, 0.7469], ["O", 0.1675, 0.057, 0.9123], ["O", 0.7019, 0.4848, 0.812], ["Nb", 0.4766, 0.2771, 0.9367], ["O", 0.533, 0.6505, 0.696], ["O", 0.8332, 0.2812, 0.9214], ["Nb", 0.6312, 0.3, 0.8395], ["O", 0.1058, 0.2313, 0.7807], ["O", 0.3579, 0.1195, 0.6909], ["O", 0.2676, 0.2973, 0.7447], ["Nb", 0.75, 0.5551, 0.8899], ["Nb", 0.3318, 0.8375, 0.948], ["O", 0.9682, 0.543, 0.6509], ["Nb", 0.1489, 0.9537, 0.6877], ["O", 0.3429, 0.2534, 0.8046], ["Nb", 0.8122, 0.0738, 0.9288], ["O", 0.0662, 0.8658, 0.8415], ["O", 0.7952, 0.8992, 0.9295], ["B", 0.7796, 0.2631, 0.6103], ["O", 0.963, 0.4862, 0.9636], ["B", 0.4301, 0.2109, 0.7917], ["O", 0.6466, 0.0767, 0.6775], ["O", 0.8754, 0.8058, 0.6414], ["O", 0.4652, 0.1367, 0.9181], ["B", 0.6899, 0.2458, 0.7309], ["O", 0.8256, 0.689, 0.9629], ["O", 0.5856, 0.1591, 0.8626], ["B", 0.0347, 0.8674, 0.8145], ["B", 0.8507, 0.4403, 0.7554], ["B", 0.1599, 0.3012, 0.7573], ["O", 0.9032, 0.5615, 0.9081], ["Nb", 0.3588, 0.2049, 0.7299], ["O", 0.7092, 0.3196, 0.5983], ["Nb", 0.6853, 0.7005, 0.9454], ["O", 0.3488, 0.8416, 0.9109], ["O", 0.8825, 0.6331, 0.8538], ["O", 0.9063, 0.3464, 0.6791], ["O", 0.3497, 0.649, 0.5988], ["O", 0.1381, 0.8354, 0.5973], ["B", 0.9774, 0.7659, 0.8601], ["Nb", 0.8359, 0.9376, 0.624], ["Nb", 0.4879, 0.981, 0.8858], ["O", 0.6617, 0.3321, 0.9625], ["O", 0.1774, 0.3323, 0.9638], ["Nb", 0.8837, 0.5466, 0.8136], ["O", 0.9366, 0.4964, 0.7336], ["O", 0.3432, 0.3133, 0.9218], ["O", 0.5592, 0.1845, 0.7195], ["O", 0.4854, 0.8705, 0.8617], ["O", 0.073, 0.9965, 0.8041], ["Nb", 0.5844, 0.8284, 0.684], ["O", 0.991, 0.821, 0.8847], ["O", 0.5223, 0.201, 0.8079], ["O", 0.1788, 0.8371, 0.9632], ["O", 0.5422, 0.5188, 0.9603], ["O", 0.7156, 0.3366, 0.752], ["O", 0.694, 0.8533, 0.5994], ["O", 0.3246, 0.6821, 0.9633], ["O", 0.8885, 0.0799, 0.6524], ["O", 0.6224, 0.7923, 0.9668], ["O", 0.8011, 0.1154, 0.9641], ["Nb", 0.8438, 0.1279, 0.6856], ["O", 0.1836, 0.9921, 0.6513], ["Nb", 0.157, 0.1917, 0.9409], ["O", 0.1521, 0.5476, 0.6983], ["O", 0.8223, 0.3014, 0.6365], ["Nb", 0.3456, 0.5042, 0.6179], ["O", 0.136, 0.3529, 0.8284], ["O", 0.4436, 0.465, 0.6521], ["O", 0.6539, 0.0223, 0.9064], ["O", 0.0478, 0.0434, 0.964], ["O", 0.6479, 0.8324, 0.6513], ["B", 0.1074, 0.4504, 0.8261], ["Nb", 0.3072, 0.9881, 0.6196], ["O", 0.4307, 0.9622, 0.5981], ["Nb", 0.5578, 0.4982, 0.6801], ["O", 0.8115, 0.1675, 0.5994], ["Nb", 0.8288, 0.4211, 0.937], ["O", 0.2005, 0.7701, 0.6387], ["O", 0.1625, 0.8003, 0.6916], ["O", 0.7526, 0.6404, 0.676], ["O", 0.4673, 0.3778, 0.7095], ["O", 0.4569, 0.0876, 0.645], ["O", 0.1825, 0.0491, 0.7238], ["O", 0.8199, 0.3677, 0.8353], ["O", 0.7977, 0.2274, 0.722], ["Nb", 0.0136, 0.3966, 0.7167], ["O", 0.9667, 0.744, 0.8021], ["Nb", 0.5402, 0.1711, 0.6772], ["Nb", 0.1609, 0.1892, 0.8146], ["O", 0.7506, 0.9502, 0.7032], ["O", 0.6822, 0.6587, 0.9054], ["O", 0.3127, 0.9979, 0.8722]]}, "definitions": "The barrier for holes is the channel's valence edge less the insulator's, and that for electrons is the insulator's conduction edge less the channel's. By our own rule, the glass's valence edge passes over one filled level for every 20 anions, which in oxides usually puts it 0.2 to 0.7 eV under the highest, and with nitrogen can put it further. Its conduction edge passes over up to as many empty levels that are spread over fewer than ten atoms.", "run_times": ["r²SCAN and HSE06 on the channel's crystal (4 atoms): 11 s on 16 vCPUs (Intel Xeon).", "melt, quench and vibrations of the glass with PET-MAD, 6 runs (109 atoms): 901 to 1,886 s each on 4 vCPUs (AMD EPYC, Intel Xeon).", "r²SCAN relaxation of the glass in the DFT code, 6 runs (109 atoms): 312 to 1,096 s each on 16 vCPUs (AMD EPYC, Intel Xeon).", "levels of the glass in the DFT code, once with HSE06 and twice with dielectric-dependent PBE0, 6 runs (109 atoms): 533 to 771 s each on 16 vCPUs (AMD EPYC, Intel Xeon).", "melt and quench of the insulator on the channel with PET-MAD, 10 runs (286 atoms): 765 to 1,437 s each on 16 vCPUs (AMD EPYC, Intel Xeon).", "r²SCAN relaxation of the stack in the DFT code, 10 runs (376 atoms): 682 to 1,207 s each on 16 vCPUs (Intel Xeon)."]}